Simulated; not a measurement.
{"formula": "Hg3BeTe4", "space_group": "I-42m", "property": "band gap's change with temperature", "method": {"name": "the non-adiabatic theory of Allen, Heine and Cardona, with r²SCAN's electrons and harmonic phonons from displaced atoms in a supercell, and a learned potential's thermal expansion", "program": "VASP 6.6.1, with our DFT code for the Born charges, the electronic permittivity and the expansion's effect on the gap; UPET 0.3.1 for the learned potentials; phonopy 4.13.0 to test the phonons; and our own scripts for the force constants, the longest polar waves, Fröhlich's estimate and the expansion", "known_error": "In our tests on tetrahedral group IV, III–V and II–VI semiconductors, 12 slopes near 300 K were typically 12% off measurement, mostly too gentle, and 15 zero-point shifts 40% off (most against the values in Miglio et al., arXiv:2011.12765), mostly too large in size, but other crystals may err far more: in LiH the method missed nearly all of the gap's measured fall from 0 to 300 K."}, "notes": ["Each shift, and each change of the cell, is from the static crystal, whose atoms are at rest. A band edge's shift is positive upward in energy. The edges' wave vectors are the ground state's, and a real or warm crystal may order its valleys otherwise. Excitons, spin–orbit coupling and the phonons' anharmonicity are left out.", "The thermal expansion is by the quasi-harmonic approximation to first order, in the learned potential PET-OMAD, on a structure that the potential relaxed and DFT didn't. Its strains are put on the cell that is given, and DFT gives their effect on the gap.", "Such potentials' expansions are typically 10 to 20% off measurement, and sometimes far more, and they often err on which axis expands more.", "The phonons were calculated in one supercell, of 64 atoms and with one wave vector for its electrons, and interpolated to a mesh of 16×16×16, with a correction for longer polar waves.", "The interpolation has the atoms' dipoles but not their quadrupoles, which overstates the piezoelectric coupling to sound, and can steepen the gap's fall by a few hundredths of a meV/K.", "With Te and Hg, spin–orbit coupling can change an edge and its shift.", "The vibrations are calculated without rVV10, in the cell that was relaxed with it.", "The real gap of some compounds of Hg widens with warming. If this is such a crystal, even the slope's sign may be wrong. After our tests, and with our DFT code, this method gave PbTe +0.03 meV/K in all and −0.08 at a fixed lattice, against a measured +0.3 to +0.5 (quoted in arXiv:1809.02643).", "Fröhlich's binding, αħω, is what the field of the polar phonons alone would give a carrier at its band edge, and is only for comparison. Its mass is the square of the mean of √m over directions and over the edge's bands, a polar phonon's energy from the edge.", "The gap at 300 K is the ground state's gap without spin–orbit coupling plus the shift, so it has that gap's error.", "The remaining notes are on the crystal's structure and ground state.", "The ground state's two gaps alone don't show whether spin–orbit coupling has inverted the bands.", "With spin–orbit coupling a gap in r²SCAN+rVV10 is usually too narrow, unless the bands are inverted, so it needn't be nearer the real one than the gap without."], "caution": "The crystal's structure or ground state is in some doubt; see the notes after the results.", "structure": {"cell": {"a": 6.3, "c": 12.514}, "sites": [["Hg", "2a", 0, 0, 0], ["Hg", "4d", 0, 0.5, 0.25], ["Be", "2b", 0, 0, 0.5], ["Te", "8i", 0.2239, 0.2239, 0.3861]], "relaxed_in": "r²SCAN+rVV10", "starting_structure": "a calculated one from the Alexandria database"}, "values": {"slope_at_300_K_meV_per_K": 0.18, "zero_point_shift_meV": -29, "shift_at_300_K_meV": 34, "change_from_0_to_300_K_meV": 63, "band_gap_at_300_K_in_r²SCAN+rVV10_eV": 0.48, "by_vibrations_at_a_fixed_lattice": {"slope_at_300_K_meV_per_K": 0.18, "zero_point_shift_meV": -17, "shift_at_300_K_meV": 39}, "by_thermal_expansion": {"slope_at_300_K_meV_per_K": 0.0, "zero_point_shift_meV": -12, "shift_at_300_K_meV": -5}, "valence_edge_at_a_fixed_lattice": {"at": "Γ", "slope_at_300_K_meV_per_K": 0.01, "zero_point_shift_meV": 14, "shift_at_300_K_meV": 11}, "conduction_edge_at_a_fixed_lattice": {"at": "Γ", "slope_at_300_K_meV_per_K": 0.19, "zero_point_shift_meV": -4, "shift_at_300_K_meV": 50}, "frohlich_coupling": {"hole": 0.61, "electron": 0.24}, "frohlich_binding_meV": {"hole": 8, "electron": 3}, "frohlich_mass_m_e": {"hole": 0.29, "electron": 0.045}, "mean_electronic_permittivity": 11.6, "mean_static_permittivity": 19.0, "mean_polar_phonon_meV": 13, "mean_phonon_meV": 16, "rms_displacement_along_one_axis_pm": {"Be": {"0 K": 7.4, "300 K": 12.6}, "Te": {"0 K": 4.1, "300 K": 12.7}, "Hg": {"0 K": 4.7, "300 K": 17.7}}, "volume_change_in_a_learned_potential_percent": {"0 K": 0.4, "300 K": 0.58}, "axes_change_at_300_K_in_a_learned_potential_percent": {"a": 0.76, "c": -0.93}}, "ground_state": {"method": "r²SCAN+rVV10", "program": "our DFT code", "energy_above_hull_meV_per_atom": 14, "band_gap_eV": 0.45, "band_gap_with_spin_orbit_eV": 0.2, "magnetic_order": "none"}, "notes_on_the_results": {"notes": ["A second learned potential, PET-MAD, gives its own expansion, likewise of a structure that it relaxed, which moves the gap by −12 meV at 0 K and −22 meV at 300 K, with a slope of −0.058 meV/K.", "Halving that mesh moves the shifts at 0 and 300 K by 10 and 3 meV, and the slope by 0.03 meV/K.", "In VASP's runs for the vibrations, the gap between the wave vectors of the ground state's edges is 0.46 eV before any shift.", "The remaining notes are on the crystal's structure and ground state.", "In r²SCAN+rVV10, a gap as narrow as this crystal's is often half the real one, or less."]}, "run_times": {"this_property": ["Our DFT code, r²SCAN single point (8 atoms, 147 k-points): 13 s on 4 vCPUs (AMD EPYC).", "Our DFT code, r²SCAN DFPT permittivity and Born charges with their ground state (8 atoms, 147 k-points, further k-points of its own for the field's response): 54 s on 16 vCPUs (AMD EPYC).", "The learned potential PET-OMAD, relaxation, and quasi-harmonic phonons in supercells (8-atom unit cell): 1.8 min on 4 vCPUs (AMD EPYC).", "Our DFT code, r²SCAN+rVV10 single point, 7 runs (8 atoms, 147 k-points): 12 to 16 s each on 4 vCPUs (AMD EPYC), summing to 99 s.", "Our DFT code, r²SCAN+rVV10 single point with band energies, 7 runs (8 atoms, 5×5×5 k-mesh, bands at 31 k-points): 13 to 19 s each on 4 vCPUs (AMD EPYC), summing to 2.0 min.", "The learned potential PET-MAD, relaxation, and quasi-harmonic phonons in supercells (8-atom unit cell): 3.1 min on 4 vCPUs (AMD EPYC)."]}}